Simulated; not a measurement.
{"formula": "BaSrPH", "space_group": "Amm2", "property": "refractive index and optical absorption", "method": {"name": "r²SCAN+rVV10 by independent particles, moved to HSE06's gap, without excitons, local fields, phonons or spin–orbit coupling", "program": "dft", "known_error": "In our tests on 54 crystals with direct gaps over 1.2 eV, it missed the refractive index measured below the gap by 3% on average, while Abbe numbers were about a quarter too high, and absorption near the edge was often only half the measured."}, "notes": ["The onsets share the error of HSE06's gap. In our tests on 150 semiconductors to which it gave 1 to 4 eV, HSE06 missed the measured gap by 0.3 eV on average, and was up to about 1 eV too narrow in ionic ones.", "Coordinates of k are in the reciprocal axes of the conventional cell.", "The remaining notes are on the crystal's structure and ground state.", "The gap in r²SCAN+rVV10 is typically 20 to 30% too narrow, by our tests."], "caution": "Some of these results are doubtful; see the notes after them.", "structure": {"cell": {"a": 5.023, "b": 4.378, "c": 9.899}, "sites": [["Ba", "2a", 0, 0, 0], ["Sr", "2b", 0.5, 0, 0.2767], ["P", "2b", 0.5, 0, 0.5771], ["H", "2a", 0, 0, 0.2998]], "relaxed_in": "r²SCAN+rVV10", "starting_structure": "a calculated one from the Alexandria database"}, "values": {"refractive_index_at_long_wavelengths": 2.54, "electronic_permittivity": 6.46, "refractive_index_at_589_nm": 3.01, "refractive_index_at_589_nm_by_polarisation": {"along a": 2.95, "along b": 3.02, "along c": 3.06}, "birefringence_at_long_wavelengths": 0.072, "birefringence_at_589_nm": 0.116, "abbe_number": null, "onset_of_direct_absorption_at_1_per_μm_eV": 1.92, "onset_above_band_gap_eV": 0.09, "onset_of_direct_absorption_at_10_per_μm_eV": 2.51, "direct_absorption_at_589_nm_per_μm": 1.6, "efficiency_of_an_ideal_solar_cell_0.5_μm_thick_by_direct_absorption_percent": 22.3}, "ground_state": {"method": "r²SCAN+rVV10", "program": "dft", "energy_above_hull_meV_per_atom": 72, "magnetic_order": "none"}, "notes_on_the_results": {"notes": ["Every transition is moved up by 0.38 eV, which makes the least direct gap 1.83 eV, as in HSE06. That is also its band gap.", "The transition across r²SCAN+rVV10's least direct gap, at the zone-boundary point k = (0, 0, 1), is weak: its Kane energy 2|p|²/m is 0.93 eV, as a mean over polarisations (0.00 along a, 2.8 along b and 0.00 along c). The first transition at that point whose mean Kane energy is 1 eV or more lies 2.04 eV higher.", "Some polarisation reaches 1 per μm at 1.84 eV, and at 2.36 eV all of them do, a spread of 0.52 eV. By axis, it is first reached at 2.32 eV along a, 1.84 eV along b and 2.36 eV along c.", "Up to 9 eV, the mean ε₂, smoothed by 0.1 eV, has peaks of 8.7 at 3.0 eV, 6.9 at 5.4 eV and 4.3 at 7.2 eV.", "Light of 589 nm lies above the direct gap, so the index there is the real part of a complex one, which we haven't tested and which can change fast with the wavelength. The mean index rises by 0.6371 from 656 to 486 nm, for an Abbe number of 3.2, which doesn't count, since the crystal absorbs at or near those wavelengths.", "Sunlight (AM1.5G) offers 18.9 mA/cm² above the band gap of 1.83 eV, of which a film 500 nm thick on a mirror, with no reflection at its front, absorbs 15.9. With only the radiative loss of a perfect absorber with that gap, a film's efficiency would be 22.3%."]}, "run_times": {"this_property": ["HSE06 single point with band energies (4 atoms, 162 k-points, bands at 6 k-points): 16 s on 16 vCPUs (Intel Xeon).", "r²SCAN+rVV10 single point with independent-particle optics (4 atoms, 160 k-points, 80-point k-mesh for the optics, 44 bands, k·p interpolation between the k-points): 20 s on 4 vCPUs (Intel Xeon).", "r²SCAN+rVV10 single point with independent-particle optics (4 atoms, 160 k-points, 1 k-point for the optics, 17 empty bands): 13 s on 4 vCPUs (Intel Xeon).", "Together these used 6.5 vCPU-minutes."]}}